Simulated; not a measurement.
{"formula": "Mg3Ga2S6", "space_group": "R3", "property": "surface energy and band edges", "of": {"face": "(0 0 0 1)", "terminations": ["half a plane of Ga, with S at 2.11 Å beneath it as cut", "half a plane of Ga, with 3 S at 0.75 Å beneath it as cut"]}, "method": {"name": "r²SCAN on a slab", "program": "dft"}, "notes": ["The cut leaves half of one plane on each side, and a face that ends in a whole plane can have very different values.", "The cut breaks 9.9 Ga–S (2.29 to 2.30 Å) bonds per nm², for the two new faces together.", "The slab's two sides differ, so its energy and stress are their means, and any pair of numbers is in the order of the terminations.", "The slab is bare and stoichiometric. A learned potential (PET-OMat) chose its cut.", "The remaining notes are on the crystal's structure and ground state.", "The gap in r²SCAN is typically 20 to 30% too narrow, by our tests."], "caution": "Some of these results are doubtful; see the notes after them.", "values": {"mean_surface_energy_J_per_m2": null, "ionisation_energy_eV": null, "electron_affinity_eV": null}, "structure": {"cell": {"a": 6.847, "c": 18.776}, "sites": [["Mg", "9b", 0.0048, 0.3163, 0], ["Ga", "3a", 0, 0, 0.1697], ["Ga", "3a", 0, 0, 0.5062], ["S", "3a", 0, 0, 0.2916], ["S", "3a", 0, 0, 0.6289], ["S", "3a", 0, 0, 0.9505], ["S", "9b", 0.0366, 0.3352, 0.1314]], "relaxed_in": "r²SCAN", "starting_structure": "a calculated one, made by putting other elements into a structure from the Materials Project or the Crystallography Open Database and relaxing it with the learned potential PET-OMat", "slab": {"atoms": 66, "thickness_A": 18.8, "surface_cell": {"a": 6.85, "b": 11.86, "gamma": 90.0}}}, "ground_state": {"method": "r²SCAN", "program": "dft", "energy_above_hull_meV_per_atom": 54, "magnetic_order": "none"}, "notes_on_the_results": {"notes": ["As cut, the slab has an electric field inside, from a polar cut or from charge that passes between its sides, and it wasn't relaxed. Another termination of this face needn't have one. Such a field tilts a slab's levels, and makes its energy depend on its thickness. So its figures are unreliable, and none is given as a value."], "on_the_method": {"known_error": "None applies, since it gives no value."}}, "run_times": {"this_property": ["The learned potential PET-OMat, first guess at the structure, which DFT may not use (11 atoms): 16 s on 4 vCPUs (AMD EPYC).", "The learned potential PET-OMat, screening and relaxations of candidate slabs, 4 runs (at most 128 atoms): from 58 s (1 face) to 7.3 min (14 faces) on 16 vCPUs, summing to 11 min.", "r²SCAN single point, 19 runs: from 11 s (55 atoms, 6 k-points, cell with vacuum) to 6.6 min (66 atoms, 40 k-points, cell with vacuum) on 16 vCPUs, summing to 25 min.", "r²SCAN single point, 5 runs: from 26 s (11 atoms, 45 k-points) to 2.3 min (33 atoms, 4 k-points, cell with vacuum) on 4 vCPUs (Intel Xeon), summing to 5.7 min.", "r²SCAN relaxation in a fixed cell, 7 runs (cell with vacuum): from 21 s (55 atoms, 6 k-points, 6 steps) to 2.2 min (66 atoms, 6 k-points, 6 steps) on 16 vCPUs, summing to 9.3 min.", "r²SCAN single point with band energies, 3 runs (bands at 17 k-points, cell with vacuum): from 69 s (55 atoms, 6 k-points) to 5.4 min (66 atoms, 40 k-points) on 16 vCPUs (Intel Xeon), summing to 9.3 min.", "r²SCAN single point with band energies, 2 runs (11 atoms, bands at 1 k-point): 12 s (3×3×3 k-mesh) and 15 s (50 k-points) on 4 vCPUs (Intel Xeon).", "HSE06 single point with band energies (11 atoms, 50 k-points, bands at 1 k-point): 11 s on 16 vCPUs (AMD EPYC).", "HSE06 single point, 3 runs (cell with vacuum): from 71 s (33 atoms, 4 k-points) to 4.3 min (44 atoms, 6 k-points) on 16 vCPUs (Intel Xeon), summing to 6.8 min.", "Together these used 17 vCPU-hours.", "These runs were for 5 cuts of its faces together."]}}